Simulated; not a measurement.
{"formula": "RbYNiS3", "space_group": "P2_1/m", "property": "orbital make-up of the electronic states", "method": {"name": "r²SCAN+rVV10, with Löwdin's projections of the states", "program": "our DFT code", "known_error": "In our tests on 61 crystals, our DFT code and VASP agreed within 0.05 eV on a centre and 1 point on a share nine times in ten, but another choice of orbitals often changes a share by 10 to 60% of itself, and typically moves a centre by 0.1 eV, or by 0.3 for an early metal's d and 0.7 for a metal's p."}, "notes": ["Our DFT code projects the states on free atoms' orbitals, made orthogonal by Löwdin's method, and our own script averages over energy, so counts and shares are approximate.", "A shell's centre is the mean energy of the middle 80% of its filled states, over all its element's atoms, and its marks are the means around their 10% and 90% points. Its count includes its share of the bonds, so a formally empty shell has one too.", "Energies are from the valence-band top, and states are counted down to −12 eV, or −17 for Rb 4p, Y 4d and S 3p. A shell may have gaps between its marks, so its centre is a mean and needn't be a level. Weight in a distant band can pull a mark far out, and the centre too.", "The shares of the highest filled and the lowest empty state are means over any states that are degenerate with them. Those within 0.3 eV can differ, since a flatter band nearby can outweigh that state.", "The rest of the states lies in shells that aren't named, such as most elements' outer s, or in no orbital, as between the atoms. Most metals' empty p shells aren't projected on, so their neighbours' counts and shares take in part of that weight.", "The d shell of Y is wide enough to take in part of the neighbours' states, so its weight in the filled states can be too high.", "These states are calculated without spin–orbit coupling, which would split Rb 4p.", "The remaining notes are on the crystal's structure and ground state.", "A non-collinear magnetic order, of which none was calculated, may be lower.", "r²SCAN's large moments can open a gap in a chalcogenide or pnictide of Fe, Co or Ni that is really a metal, as FeSe is, though a real gap may also be over twice as wide.", "r²SCAN+rVV10 can choose the wrong magnetic order, or give one to a crystal that really has none."], "caution": "The crystal's structure or ground state is in some doubt; see the notes after the results.", "values": {"filled_shells": {"Rb 4p": {"electrons_per_atom": 6.0, "centre_eV": -10.52, "lower_mark_eV": -10.9, "upper_mark_eV": -10.4}, "Y 4d": {"electrons_per_atom": 1.8, "centre_eV": null, "lower_mark_eV": null, "upper_mark_eV": -1.3}, "Ni 3d": {"electrons_per_atom": 8.6, "centre_eV": -2.43, "lower_mark_eV": -4.4, "upper_mark_eV": -0.6}, "S 3p": {"electrons_per_atom": 4.9, "centre_eV": -2.48, "lower_mark_eV": -4.7, "upper_mark_eV": -0.8}}, "shares_within_0.3_eV_of_the_valence_band_top_percent": {"Ni 3d": 47, "S 3p": 46, "Y 4d": 3, "the rest": 4}, "shares_within_0.3_eV_of_the_conduction_band_bottom_percent": {"Ni 3d": 58, "S 3p": 34, "Y 4d": 3, "the rest": 5}, "shares_of_the_highest_filled_state_percent": {"S 3p": 48, "Ni 3d": 44, "Y 4d": 4, "the rest": 4}, "shares_of_the_lowest_empty_state_percent": {"Ni 3d": 62, "S 3p": 29, "Y 4d": 3, "the rest": 6}}, "structure": {"cell": {"a": 8.978, "b": 3.931, "c": 9.199, "beta": 108.3}, "sites": [["Rb", "2e", 0.198, 0.25, 0.2309], ["Y", "2e", 0.6666, 0.25, 0.1442], ["Ni", "2e", 0.0798, 0.25, 0.5912], ["S", "2e", 0.1206, 0.25, 0.8476], ["S", "2e", 0.5365, 0.25, 0.8377], ["S", "2e", 0.8228, 0.25, 0.4637]], "relaxed_in": "r²SCAN+rVV10", "starting_structure": "a calculated one from the Open Quantum Materials Database"}, "ground_state": {"method": "r²SCAN+rVV10", "program": "our DFT code", "energy_above_hull_meV_per_atom": 84, "magnetic_order": "antiferromagnetic"}, "notes_on_the_results": {"notes": ["Part of Y 4d lies far down, among the s bands, which pull its lower mark down to −11.8 eV, and can pull its centre too, which comes out at −3.47 eV, so neither is given as a value.", "The highest energy at which Rb 4p holds most of the states is −10.26 eV, and the next band begins 4.50 eV above that.", "The remaining notes are on the crystal's structure and ground state.", "In its magnetic order, a distortion strains the crystal by up to 0.5% and shifts atoms by up to 0.02 Å, which is averaged out in the structure that is given."]}, "run_times": {"this_property": ["Our DFT code, r²SCAN+rVV10 single point with density of states (24 atoms, 4×4×4 k-mesh, 7×7×7 k-mesh for the density of states, spin-polarised): 4.9 min on 16 vCPUs (Intel Xeon)."]}}